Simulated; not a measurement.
{"material": "amorphous Nb₂O₅ on 4H-SiC", "family": "amorphous insulators on GaN and silicon carbide", "design": {"channel": "4H-SiC", "host": "Nb", "guest": null, "share": 0.4, "nitrogen": 0}, "what": "one periodic stack of amorphous Nb₂O₅ and 4H-SiC(0001), with two interfaces", "formula": "Nb26C120H24O77Si120", "method": "Quenched from the melt with the learned potential PET-MAD, and partly relaxed in r²SCAN with the channel's inner planes held. The barriers use this stack's line-up, HSE06 edges for the channel, and dielectric-dependent PBE0 edges for the vibrating glass. The channel is two mirrored halves, whose backs are capped with hydrogen and face each other across a gap.", "check_against_measurements": {"summary": "Barriers for holes were compared with 18 photoemission values from three groups, mostly of simple oxides on GaN. A change of insulator within one group's values was 0.63 eV off, against 1.03 eV for predicting no change, but among the metal oxides alone it was hardly better than predicting no change. Barriers for electrons failed the same check (1.6 eV off, no better than no change), and oxynitrides, the interface's own dipole and the other properties are unchecked.", "properties": {"barrier for holes": {"bar": "missed, with an error in a change of 0.63 eV, where 0.5 was allowed and predicting no change gives 1.03", "least_change_taken_as_resolved": "0.65 eV"}}, "failed": {"barrier for electrons": "an error in a change of 1.63 eV, against a bar of 0.50 and 1.60 for predicting no change"}}, "caveats": ["The hybrid's gaps of these glasses can miss those of real films by about 2 eV either way. Silica's is 9.9 eV against a measured 8.9 (Afanas'ev and Stesmans, 2000), and MgO's barriers on GaN are 2.3 eV for holes and 0.1 for electrons, against a measured 1.2 and 2.8 (Supardan and colleagues, 2019)."], "caution": "Some of these results are doubtful; see the notes after them.", "quench_ps": 13.8, "barriers_ev": {"electrons": -0.189, "holes": 2.32}, "r2scan_gap_at_one_k_point_ev": 0.797, "largest_force_left_ev_angstrom": 0.662, "structure_from_learned_potential": {"lattice_angstrom": [[9.228, 5.328, 0.0], [-9.228, 5.328, 0.0], [0.0, 0.0, 51.083]], "sites_fractional": [["Si", 0.9952, 0.495, 0.5372], ["Si", 0.1636, 0.8375, 0.5368], ["Si", 0.9968, 0.0003, 0.537], ["Si", 0.1715, 0.3402, 0.5372], ["Si", 0.334, 0.6711, 0.5345], ["Si", 0.3417, 0.1733, 0.5384], ["Si", 0.4987, 0.5053, 0.535], ["Si", 0.6657, 0.8366, 0.5354], ["Si", 0.5004, 0.0012, 0.5359], ["Si", 0.667, 0.3377, 0.5343], ["Si", 0.8365, 0.6703, 0.5366], ["Si", 0.8333, 0.167, 0.5356], ["C", 0.1625, 0.6672, 0.5254], ["C", 0.3339, 0.0032, 0.5252], ["C", 0.1695, 0.1692, 0.5267], ["C", 0.3324, 0.5035, 0.523], ["C", 0.5004, 0.8367, 0.5229], ["C", 0.4998, 0.3377, 0.5236], ["C", 0.6688, 0.67, 0.5245], ["C", 0.8333, 0.0017, 0.5236], ["C", 0.6667, 0.1683, 0.524], ["C", 0.8351, 0.5033, 0.5239], ["C", 0.9997, 0.837, 0.5237], ["C", 0.0017, 0.3334, 0.5244], ["Si", 0.1652, 0.6665, 0.4876], ["Si", 0.3332, 0.0007, 0.4876], ["Si", 0.1673, 0.167, 0.4881], ["Si", 0.3327, 0.5002, 0.4866], ["Si", 0.5002, 0.8341, 0.4865], ["Si", 0.4993, 0.3337, 0.4869], ["Si", 0.6673, 0.6673, 0.4872], ["Si", 0.8335, 0.0002, 0.4869], ["Si", 0.6665, 0.1665, 0.487], ["Si", 0.8341, 0.501, 0.4871], ["Si", 0.9999, 0.834, 0.4871], ["Si", 0.0006, 0.3334, 0.4873], ["C", 0.1667, 0.5, 0.475], ["C", 0.3333, 0.8333, 0.475], ["C", 0.1667, 1.0, 0.475], ["C", 0.3333, 0.3333, 0.475], ["C", 0.5, 0.6667, 0.475], ["C", 0.5, 0.1667, 0.475], ["C", 0.6667, 0.5, 0.475], ["C", 0.8333, 0.8333, 0.475], ["C", 0.6667, 1.0, 0.475], ["C", 0.8333, 0.3333, 0.475], ["C", 0.0, 0.6667, 0.475], ["C", 0.0, 0.1667, 0.475], ["Si", 0.1667, 0.5, 0.4379], ["Si", 0.3333, 0.8333, 0.4379], ["Si", 0.1667, 1.0, 0.4379], ["Si", 0.3333, 0.3333, 0.4379], ["Si", 0.5, 0.6667, 0.4379], ["Si", 0.5, 0.1667, 0.4379], ["Si", 0.6667, 0.5, 0.4379], ["Si", 0.8333, 0.8333, 0.4379], ["Si", 0.6667, 1.0, 0.4379], ["Si", 0.8333, 0.3333, 0.4379], ["Si", 0.0, 0.6667, 0.4379], ["Si", 0.0, 0.1667, 0.4379], ["C", 0.1667, 0.6667, 0.4255], ["C", 0.3333, 0.0, 0.4255], ["C", 0.1667, 0.1667, 0.4255], ["C", 0.3333, 0.5, 0.4255], ["C", 0.5, 0.8333, 0.4255], ["C", 0.5, 0.3333, 0.4255], ["C", 0.6667, 0.6667, 0.4255], ["C", 0.8333, 0.0, 0.4255], ["C", 0.6667, 0.1667, 0.4255], ["C", 0.8333, 0.5, 0.4255], ["C", 0.0, 0.8333, 0.4255], ["C", 0.0, 0.3333, 0.4255], ["Si", 0.1667, 0.6667, 0.3886], ["Si", 0.3333, 0.0, 0.3886], ["Si", 0.1667, 0.1667, 0.3886], ["Si", 0.3333, 0.5, 0.3886], ["Si", 0.5, 0.8333, 0.3886], ["Si", 0.5, 0.3333, 0.3886], ["Si", 0.6667, 0.6667, 0.3886], ["Si", 0.8333, 0.0, 0.3886], ["Si", 0.6667, 0.1667, 0.3886], ["Si", 0.8333, 0.5, 0.3886], ["Si", 0.0, 0.8333, 0.3886], ["Si", 0.0, 0.3333, 0.3886], ["C", 1.0, 0.5, 0.3764], ["C", 0.1667, 0.8333, 0.3764], ["C", 0.0, 0.0, 0.3764], ["C", 0.1667, 0.3333, 0.3764], ["C", 0.3333, 0.6667, 0.3764], ["C", 0.3333, 0.1667, 0.3764], ["C", 0.5, 0.5, 0.3764], ["C", 0.6667, 0.8333, 0.3764], ["C", 0.5, 1.0, 0.3764], ["C", 0.6667, 0.3333, 0.3764], ["C", 0.8333, 0.6667, 0.3764], ["C", 0.8333, 0.1667, 0.3764], ["Si", 1.0, 0.5, 0.3393], ["Si", 0.1667, 0.8333, 0.3393], ["Si", 0.0, 0.0, 0.3393], ["Si", 0.1667, 0.3333, 0.3393], ["Si", 0.3333, 0.6667, 0.3393], ["Si", 0.3333, 0.1667, 0.3393], ["Si", 0.5, 0.5, 0.3393], ["Si", 0.6667, 0.8333, 0.3393], ["Si", 0.5, 1.0, 0.3393], ["Si", 0.6667, 0.3333, 0.3393], ["Si", 0.8333, 0.6667, 0.3393], ["Si", 0.8333, 0.1667, 0.3393], ["C", 0.1667, 0.6667, 0.327], ["C", 0.3333, 0.0, 0.327], ["C", 0.1667, 0.1667, 0.327], ["C", 0.3333, 0.5, 0.327], ["C", 0.5, 0.8333, 0.327], ["C", 0.5, 0.3333, 0.327], ["C", 0.6667, 0.6667, 0.327], ["C", 0.8333, 0.0, 0.327], ["C", 0.6667, 0.1667, 0.327], ["C", 0.8333, 0.5, 0.327], ["C", 0.0, 0.8333, 0.327], ["C", 0.0, 0.3333, 0.327], ["H", 0.1667, 0.6667, 0.306], ["H", 0.3333, 0.0, 0.306], ["H", 0.1667, 0.1667, 0.306], ["H", 0.3333, 0.5, 0.306], ["H", 0.5, 0.8333, 0.306], ["H", 0.5, 0.3333, 0.306], ["H", 0.6667, 0.6667, 0.306], ["H", 0.8333, 0.0, 0.306], ["H", 0.6667, 0.1667, 0.306], ["H", 0.8333, 0.5, 0.306], ["H", 0.0, 0.8333, 0.306], ["H", 0.0, 0.3333, 0.306], ["Si", 0.0, 0.5039, 1.0], ["Si", 0.1672, 0.8343, 0.0001], ["Si", 0.0026, 0.003, 0.9988], ["Si", 0.1648, 0.3325, 0.9993], ["Si", 0.3372, 0.6682, 0.9993], ["Si", 0.3311, 0.1634, 0.9994], ["Si", 0.4986, 0.5002, 0.9993], ["Si", 0.6666, 0.8361, 0.999], ["Si", 0.5053, 0.0038, 0.9997], ["Si", 0.6661, 0.3368, 0.9999], ["Si", 0.8329, 0.6668, 0.0001], ["Si", 0.8355, 0.1702, 0.0002], ["C", 0.1695, 0.6685, 0.0119], ["C", 0.3354, 1.0, 0.012], ["C", 0.1672, 0.1676, 0.0122], ["C", 0.3325, 0.4993, 0.0117], ["C", 0.5016, 0.8356, 0.0123], ["C", 0.4972, 0.3331, 0.0117], ["C", 0.6658, 0.668, 0.0116], ["C", 0.8345, 0.0013, 0.0116], ["C", 0.6693, 0.1711, 0.0123], ["C", 0.8329, 0.5014, 0.0128], ["C", 0.9998, 0.835, 0.012], ["C", 0.001, 0.3366, 0.012], ["Si", 0.1675, 0.6671, 0.049], ["Si", 0.3337, 0.9999, 0.049], ["Si", 0.1668, 0.1668, 0.049], ["Si", 0.3331, 0.4996, 0.0489], ["Si", 0.5003, 0.8338, 0.0491], ["Si", 0.4991, 0.3333, 0.0489], ["Si", 0.6665, 0.667, 0.0489], ["Si", 0.8335, 0.9999, 0.0488], ["Si", 0.6673, 0.1676, 0.0492], ["Si", 0.8332, 0.5001, 0.0493], ["Si", 0.9999, 0.8339, 0.049], ["Si", 0.0002, 0.3339, 0.0491], ["C", 0.1667, 0.5, 0.0615], ["C", 0.3333, 0.8333, 0.0615], ["C", 0.1667, 1.0, 0.0615], ["C", 0.3333, 0.3333, 0.0615], ["C", 0.5, 0.6667, 0.0615], ["C", 0.5, 0.1667, 0.0615], ["C", 0.6667, 0.5, 0.0615], ["C", 0.8333, 0.8333, 0.0615], ["C", 0.6667, 1.0, 0.0615], ["C", 0.8333, 0.3333, 0.0615], ["C", 0.0, 0.6667, 0.0615], ["C", 0.0, 0.1667, 0.0615], ["Si", 0.1667, 0.5, 0.0986], ["Si", 0.3333, 0.8333, 0.0986], ["Si", 0.1667, 1.0, 0.0986], ["Si", 0.3333, 0.3333, 0.0986], ["Si", 0.5, 0.6667, 0.0986], ["Si", 0.5, 0.1667, 0.0986], ["Si", 0.6667, 0.5, 0.0986], ["Si", 0.8333, 0.8333, 0.0986], ["Si", 0.6667, 1.0, 0.0986], ["Si", 0.8333, 0.3333, 0.0986], ["Si", 0.0, 0.6667, 0.0986], ["Si", 0.0, 0.1667, 0.0986], ["C", 0.1667, 0.6667, 0.1109], ["C", 0.3333, 0.0, 0.1109], ["C", 0.1667, 0.1667, 0.1109], ["C", 0.3333, 0.5, 0.1109], ["C", 0.5, 0.8333, 0.1109], ["C", 0.5, 0.3333, 0.1109], ["C", 0.6667, 0.6667, 0.1109], ["C", 0.8333, 0.0, 0.1109], ["C", 0.6667, 0.1667, 0.1109], ["C", 0.8333, 0.5, 0.1109], ["C", 0.0, 0.8333, 0.1109], ["C", 0.0, 0.3333, 0.1109], ["Si", 0.1667, 0.6667, 0.1479], ["Si", 0.3333, 0.0, 0.1479], ["Si", 0.1667, 0.1667, 0.1479], ["Si", 0.3333, 0.5, 0.1479], ["Si", 0.5, 0.8333, 0.1479], ["Si", 0.5, 0.3333, 0.1479], ["Si", 0.6667, 0.6667, 0.1479], ["Si", 0.8333, 0.0, 0.1479], ["Si", 0.6667, 0.1667, 0.1479], ["Si", 0.8333, 0.5, 0.1479], ["Si", 0.0, 0.8333, 0.1479], ["Si", 0.0, 0.3333, 0.1479], ["C", 1.0, 0.5, 0.1601], ["C", 0.1667, 0.8333, 0.1601], ["C", 0.0, 0.0, 0.1601], ["C", 0.1667, 0.3333, 0.1601], ["C", 0.3333, 0.6667, 0.1601], ["C", 0.3333, 0.1667, 0.1601], ["C", 0.5, 0.5, 0.1601], ["C", 0.6667, 0.8333, 0.1601], ["C", 0.5, 1.0, 0.1601], ["C", 0.6667, 0.3333, 0.1601], ["C", 0.8333, 0.6667, 0.1601], ["C", 0.8333, 0.1667, 0.1601], ["Si", 1.0, 0.5, 0.1972], ["Si", 0.1667, 0.8333, 0.1972], ["Si", 0.0, 0.0, 0.1972], ["Si", 0.1667, 0.3333, 0.1972], ["Si", 0.3333, 0.6667, 0.1972], ["Si", 0.3333, 0.1667, 0.1972], ["Si", 0.5, 0.5, 0.1972], ["Si", 0.6667, 0.8333, 0.1972], ["Si", 0.5, 1.0, 0.1972], ["Si", 0.6667, 0.3333, 0.1972], ["Si", 0.8333, 0.6667, 0.1972], ["Si", 0.8333, 0.1667, 0.1972], ["C", 0.1667, 0.6667, 0.2095], ["C", 0.3333, 0.0, 0.2095], ["C", 0.1667, 0.1667, 0.2095], ["C", 0.3333, 0.5, 0.2095], ["C", 0.5, 0.8333, 0.2095], ["C", 0.5, 0.3333, 0.2095], ["C", 0.6667, 0.6667, 0.2095], ["C", 0.8333, 0.0, 0.2095], ["C", 0.6667, 0.1667, 0.2095], ["C", 0.8333, 0.5, 0.2095], ["C", 0.0, 0.8333, 0.2095], ["C", 0.0, 0.3333, 0.2095], ["H", 0.1667, 0.6667, 0.2305], ["H", 0.3333, 0.0, 0.2305], ["H", 0.1667, 0.1667, 0.2305], ["H", 0.3333, 0.5, 0.2305], ["H", 0.5, 0.8333, 0.2305], ["H", 0.5, 0.3333, 0.2305], ["H", 0.6667, 0.6667, 0.2305], ["H", 0.8333, 0.0, 0.2305], ["H", 0.6667, 0.1667, 0.2305], ["H", 0.8333, 0.5, 0.2305], ["H", 0.0, 0.8333, 0.2305], ["H", 0.0, 0.3333, 0.2305], ["O", 0.9718, 0.9833, 0.5691], ["Nb", 0.0768, 0.707, 0.8571], ["Nb", 0.6768, 0.052, 0.9414], ["O", 0.6554, 0.3472, 0.9683], ["O", 0.2374, 0.9139, 0.7753], ["O", 0.658, 0.8478, 0.5674], ["Nb", 0.1865, 0.3857, 0.7481], ["O", 0.6065, 0.4872, 0.8141], ["O", 0.8197, 0.2458, 0.8724], ["O", 0.3144, 0.9532, 0.9217], ["O", 0.2158, 0.7894, 0.8264], ["O", 0.8574, 0.6807, 0.5685], ["O", 0.4822, 0.5144, 0.5666], ["O", 0.0288, 0.4229, 0.7502], ["Nb", 0.626, 0.4517, 0.9396], ["O", 0.0176, 0.0177, 0.9668], ["O", 0.3562, 0.6078, 0.6121], ["O", 0.4764, 0.3023, 0.764], ["Nb", 0.18, 0.6382, 0.6276], ["O", 0.2381, 0.2801, 0.6167], ["Nb", 0.8139, 0.9731, 0.5948], ["O", 0.6754, 0.6054, 0.7667], ["Nb", 0.8135, 0.6379, 0.8028], ["O", 0.8332, 0.159, 0.5679], ["O", 0.5044, 0.5098, 0.9667], ["O", 0.9714, 0.4588, 0.5689], ["O", 0.4036, 0.4524, 0.6642], ["O", 0.707, 0.205, 0.9217], ["Nb", 0.5074, 0.6804, 0.9423], ["O", 0.5332, 0.871, 0.9243], ["O", 0.3645, 0.5474, 0.7626], ["O", 0.8211, 0.5035, 0.923], ["O", 0.1932, 0.366, 0.5695], ["O", 0.5379, 0.3173, 0.6979], ["O", 0.0535, 0.4348, 0.6191], ["O", 0.1547, 0.8331, 0.9681], ["O", 0.911, 0.1507, 0.6124], ["O", 0.6572, 0.8382, 0.9667], ["O", 0.5223, 0.0538, 0.7359], ["O", 0.1349, 0.6567, 0.9246], ["Nb", 0.5512, 0.6326, 0.7478], ["Nb", 0.8828, 0.3589, 0.8987], ["O", 0.3174, 0.1381, 0.9676], ["Nb", 0.3172, 0.7736, 0.9107], ["O", 0.7297, 0.3596, 0.7374], ["Nb", 0.9778, 0.6535, 0.9438], ["Nb", 0.3311, 0.9371, 0.8036], ["O", 0.187, 0.6548, 0.6605], ["O", 0.0586, 0.843, 0.8704], ["O", 0.52, 0.4208, 0.608], ["O", 0.2508, 0.1617, 0.6699], ["O", 0.997, 0.5224, 0.9685], ["O", 0.3639, 0.6183, 0.9164], ["Nb", 0.2559, 0.1367, 0.635], ["Nb", 0.9002, 0.3149, 0.5972], ["O", 0.5084, 0.9421, 0.791], ["Nb", 0.1934, 0.0005, 0.9409], ["O", 0.3772, 0.1944, 0.5704], ["Nb", 0.5422, 0.2733, 0.5964], ["Nb", 0.4917, 0.219, 0.7301], ["O", 0.2185, 0.3603, 0.7123], ["Nb", 0.3727, 0.3545, 0.6926], ["O", 0.3971, 0.1357, 0.8154], ["Nb", 0.9988, 0.804, 0.5949], ["O", 0.8411, 0.1684, 0.968], ["O", 0.7277, 0.2896, 0.6106], ["O", 0.1461, 0.235, 0.7658], ["O", 0.9016, 0.5643, 0.7775], ["O", 0.4257, 0.1395, 0.6237], ["O", 0.3476, 0.6878, 0.5662], ["O", 0.9885, 0.5358, 0.8791], ["Nb", 0.6168, 0.9976, 0.76], ["O", 0.498, 0.9915, 0.5686], ["O", 0.843, 0.8338, 0.61], ["O", 0.694, 0.2929, 0.7932], ["O", 0.5018, 0.3211, 0.9197], ["O", 0.532, 0.0205, 0.9681], ["O", 0.3098, 0.1584, 0.7228], ["O", 0.1476, 0.8458, 0.5688], ["O", 0.0175, 0.321, 0.9173], ["O", 0.6639, 0.339, 0.5659], ["O", 0.6266, 0.6259, 0.9252], ["O", 0.2795, 0.7638, 0.8764], ["O", 0.9172, 0.6265, 0.8317], ["O", 0.1508, 0.135, 0.9234], ["O", 0.5098, 0.5325, 0.717], ["O", 0.117, 0.9667, 0.6196], ["O", 0.358, 0.6669, 0.9678], ["O", 0.0244, 0.6749, 0.6149], ["O", 0.325, 0.8335, 0.6136], ["Nb", 0.8457, 0.3807, 0.7638], ["O", 0.834, 0.6579, 0.968], ["O", 0.0207, 0.8318, 0.9282], ["Nb", 0.3496, 0.4477, 0.5955], ["Nb", 0.462, 0.8351, 0.592], ["O", 0.7913, 0.1582, 0.7638], ["O", 0.6245, 0.8404, 0.7447], ["O", 0.1474, 0.3178, 0.9674], ["Nb", 0.0226, 0.1814, 0.9405], ["Nb", 0.5332, 0.3077, 0.7984], ["O", 0.8386, 0.0392, 0.9274], ["O", 0.6318, 0.9212, 0.6121], ["O", 0.8624, 0.8163, 0.8007]]}, "structure_after_r2scan": {"lattice_angstrom": [[9.228, 5.328, 0.0], [-9.228, 5.328, 0.0], [0.0, 0.0, 51.083]], "sites_fractional": [["Si", 0.9952, 0.494, 0.5374], ["Si", 0.1651, 0.8371, 0.5369], ["Si", 0.9974, 0.9996, 0.537], ["Si", 0.1707, 0.3395, 0.5369], ["Si", 0.3347, 0.6702, 0.535], ["Si", 0.3415, 0.172, 0.5382], ["Si", 0.499, 0.5039, 0.5353], ["Si", 0.6663, 0.8355, 0.5355], ["Si", 0.5011, 0.0012, 0.536], ["Si", 0.6676, 0.3378, 0.5346], ["Si", 0.838, 0.6699, 0.5372], ["Si", 0.8337, 0.166, 0.5356], ["C", 0.1633, 0.6665, 0.5256], ["C", 0.3346, 0.0024, 0.5251], ["C", 0.1695, 0.1687, 0.5266], ["C", 0.3331, 0.5032, 0.5231], ["C", 0.501, 0.8362, 0.5232], ["C", 0.5002, 0.3369, 0.5236], ["C", 0.6694, 0.669, 0.5249], ["C", 0.8337, 0.0009, 0.5237], ["C", 0.6673, 0.1682, 0.5242], ["C", 0.8355, 0.5031, 0.5241], ["C", 0.0007, 0.8364, 0.5239], ["C", 0.0013, 0.3327, 0.5243], ["Si", 0.1652, 0.6662, 0.4877], ["Si", 0.3334, 0.0006, 0.4875], ["Si", 0.1674, 0.1668, 0.4881], ["Si", 0.3329, 0.5002, 0.4867], ["Si", 0.5003, 0.834, 0.4867], ["Si", 0.4994, 0.3336, 0.487], ["Si", 0.6675, 0.667, 0.4874], ["Si", 0.8335, 1.0, 0.4869], ["Si", 0.6666, 0.1664, 0.487], ["Si", 0.8342, 0.5011, 0.4872], ["Si", 0.9999, 0.8337, 0.4872], ["Si", 0.0005, 0.3333, 0.4872], ["C", 0.1667, 0.5, 0.475], ["C", 0.3333, 0.8333, 0.475], ["C", 0.1667, 1.0, 0.475], ["C", 0.3333, 0.3333, 0.475], ["C", 0.5, 0.6667, 0.475], ["C", 0.5, 0.1667, 0.475], ["C", 0.6667, 0.5, 0.475], ["C", 0.8333, 0.8333, 0.475], ["C", 0.6667, 1.0, 0.475], ["C", 0.8333, 0.3333, 0.475], ["C", 0.0, 0.6667, 0.475], ["C", 0.0, 0.1667, 0.475], ["Si", 0.1667, 0.5, 0.4379], ["Si", 0.3333, 0.8333, 0.4379], ["Si", 0.1667, 1.0, 0.4379], ["Si", 0.3333, 0.3333, 0.4379], ["Si", 0.5, 0.6667, 0.4379], ["Si", 0.5, 0.1667, 0.4379], ["Si", 0.6667, 0.5, 0.4379], ["Si", 0.8333, 0.8333, 0.4379], ["Si", 0.6667, 1.0, 0.4379], ["Si", 0.8333, 0.3333, 0.4379], ["Si", 0.0, 0.6667, 0.4379], ["Si", 0.0, 0.1667, 0.4379], ["C", 0.1667, 0.6667, 0.4255], ["C", 0.3333, 0.0, 0.4255], ["C", 0.1667, 0.1667, 0.4255], ["C", 0.3333, 0.5, 0.4255], ["C", 0.5, 0.8333, 0.4255], ["C", 0.5, 0.3333, 0.4255], ["C", 0.6667, 0.6667, 0.4255], ["C", 0.8333, 0.0, 0.4255], ["C", 0.6667, 0.1667, 0.4255], ["C", 0.8333, 0.5, 0.4255], ["C", 0.0, 0.8333, 0.4255], ["C", 0.0, 0.3333, 0.4255], ["Si", 0.1667, 0.6667, 0.3886], ["Si", 0.3333, 0.0, 0.3886], ["Si", 0.1667, 0.1667, 0.3886], ["Si", 0.3333, 0.5, 0.3886], ["Si", 0.5, 0.8333, 0.3886], ["Si", 0.5, 0.3333, 0.3886], ["Si", 0.6667, 0.6667, 0.3886], ["Si", 0.8333, 0.0, 0.3886], ["Si", 0.6667, 0.1667, 0.3886], ["Si", 0.8333, 0.5, 0.3886], ["Si", 0.0, 0.8333, 0.3886], ["Si", 0.0, 0.3333, 0.3886], ["C", 1.0, 0.5, 0.3764], ["C", 0.1667, 0.8333, 0.3764], ["C", 0.0, 0.0, 0.3764], ["C", 0.1667, 0.3333, 0.3764], ["C", 0.3333, 0.6667, 0.3764], ["C", 0.3333, 0.1667, 0.3764], ["C", 0.5, 0.5, 0.3764], ["C", 0.6667, 0.8333, 0.3764], ["C", 0.5, 1.0, 0.3764], ["C", 0.6667, 0.3333, 0.3764], ["C", 0.8333, 0.6667, 0.3764], ["C", 0.8333, 0.1667, 0.3764], ["Si", 1.0, 0.5, 0.3393], ["Si", 0.1667, 0.8333, 0.3393], ["Si", 0.0, 0.0, 0.3393], ["Si", 0.1667, 0.3333, 0.3393], ["Si", 0.3333, 0.6667, 0.3393], ["Si", 0.3333, 0.1667, 0.3393], ["Si", 0.5, 0.5, 0.3393], ["Si", 0.6667, 0.8333, 0.3393], ["Si", 0.5, 1.0, 0.3393], ["Si", 0.6667, 0.3333, 0.3393], ["Si", 0.8333, 0.6667, 0.3393], ["Si", 0.8333, 0.1667, 0.3393], ["C", 0.1667, 0.6667, 0.327], ["C", 0.3333, 0.0, 0.327], ["C", 0.1667, 0.1667, 0.327], ["C", 0.3333, 0.5, 0.327], ["C", 0.5, 0.8333, 0.327], ["C", 0.5, 0.3333, 0.327], ["C", 0.6667, 0.6667, 0.327], ["C", 0.8333, 0.0, 0.327], ["C", 0.6667, 0.1667, 0.327], ["C", 0.8333, 0.5, 0.327], ["C", 0.0, 0.8333, 0.327], ["C", 0.0, 0.3333, 0.327], ["H", 0.1667, 0.6667, 0.306], ["H", 0.3333, 0.0, 0.306], ["H", 0.1667, 0.1667, 0.306], ["H", 0.3333, 0.5, 0.306], ["H", 0.5, 0.8333, 0.306], ["H", 0.5, 0.3333, 0.306], ["H", 0.6667, 0.6667, 0.306], ["H", 0.8333, 0.0, 0.306], ["H", 0.6667, 0.1667, 0.306], ["H", 0.8333, 0.5, 0.306], ["H", 0.0, 0.8333, 0.306], ["H", 0.0, 0.3333, 0.306], ["Si", 0.9986, 0.5023, 0.0003], ["Si", 0.1653, 0.8322, 0.0005], ["Si", 0.0012, 0.001, 0.9993], ["Si", 0.1629, 0.3303, 0.9996], ["Si", 0.3354, 0.6662, 1.0], ["Si", 0.3297, 0.1615, 0.9999], ["Si", 0.4971, 0.4982, 0.9999], ["Si", 0.6645, 0.8338, 0.9995], ["Si", 0.5036, 0.0018, 0.0004], ["Si", 0.6647, 0.3351, 0.0004], ["Si", 0.8315, 0.665, 0.0005], ["Si", 0.8342, 0.1682, 0.0006], ["C", 0.1682, 0.6669, 0.012], ["C", 0.3339, 0.998, 0.0122], ["C", 0.1661, 0.1662, 0.0124], ["C", 0.3308, 0.4972, 0.0119], ["C", 0.5, 0.8338, 0.0126], ["C", 0.4958, 0.3312, 0.0119], ["C", 0.6647, 0.6664, 0.0117], ["C", 0.8331, 0.9993, 0.0117], ["C", 0.6683, 0.1697, 0.0125], ["C", 0.8317, 0.4998, 0.013], ["C", 0.9985, 0.8333, 0.0122], ["C", 0.9996, 0.3352, 0.0121], ["Si", 0.1673, 0.6668, 0.0491], ["Si", 0.3334, 0.9993, 0.0492], ["Si", 0.1666, 0.1666, 0.0491], ["Si", 0.3326, 0.499, 0.049], ["Si", 0.4999, 0.8334, 0.0492], ["Si", 0.4987, 0.3328, 0.0491], ["Si", 0.6663, 0.6667, 0.049], ["Si", 0.8332, 0.9994, 0.0489], ["Si", 0.6672, 0.1675, 0.0493], ["Si", 0.833, 0.4997, 0.0494], ["Si", 0.9995, 0.8335, 0.0491], ["Si", 0.9999, 0.3338, 0.0491], ["C", 0.1667, 0.5, 0.0615], ["C", 0.3333, 0.8333, 0.0615], ["C", 0.1667, 1.0, 0.0615], ["C", 0.3333, 0.3333, 0.0615], ["C", 0.5, 0.6667, 0.0615], ["C", 0.5, 0.1667, 0.0615], ["C", 0.6667, 0.5, 0.0615], ["C", 0.8333, 0.8333, 0.0615], ["C", 0.6667, 1.0, 0.0615], ["C", 0.8333, 0.3333, 0.0615], ["C", 0.0, 0.6667, 0.0615], ["C", 0.0, 0.1667, 0.0615], ["Si", 0.1667, 0.5, 0.0986], ["Si", 0.3333, 0.8333, 0.0986], ["Si", 0.1667, 1.0, 0.0986], ["Si", 0.3333, 0.3333, 0.0986], ["Si", 0.5, 0.6667, 0.0986], ["Si", 0.5, 0.1667, 0.0986], ["Si", 0.6667, 0.5, 0.0986], ["Si", 0.8333, 0.8333, 0.0986], ["Si", 0.6667, 1.0, 0.0986], ["Si", 0.8333, 0.3333, 0.0986], ["Si", 0.0, 0.6667, 0.0986], ["Si", 0.0, 0.1667, 0.0986], ["C", 0.1667, 0.6667, 0.1109], ["C", 0.3333, 0.0, 0.1109], ["C", 0.1667, 0.1667, 0.1109], ["C", 0.3333, 0.5, 0.1109], ["C", 0.5, 0.8333, 0.1109], ["C", 0.5, 0.3333, 0.1109], ["C", 0.6667, 0.6667, 0.1109], ["C", 0.8333, 0.0, 0.1109], ["C", 0.6667, 0.1667, 0.1109], ["C", 0.8333, 0.5, 0.1109], ["C", 0.0, 0.8333, 0.1109], ["C", 0.0, 0.3333, 0.1109], ["Si", 0.1667, 0.6667, 0.1479], ["Si", 0.3333, 0.0, 0.1479], ["Si", 0.1667, 0.1667, 0.1479], ["Si", 0.3333, 0.5, 0.1479], ["Si", 0.5, 0.8333, 0.1479], ["Si", 0.5, 0.3333, 0.1479], ["Si", 0.6667, 0.6667, 0.1479], ["Si", 0.8333, 0.0, 0.1479], ["Si", 0.6667, 0.1667, 0.1479], ["Si", 0.8333, 0.5, 0.1479], ["Si", 0.0, 0.8333, 0.1479], ["Si", 0.0, 0.3333, 0.1479], ["C", 1.0, 0.5, 0.1601], ["C", 0.1667, 0.8333, 0.1601], ["C", 0.0, 0.0, 0.1601], ["C", 0.1667, 0.3333, 0.1601], ["C", 0.3333, 0.6667, 0.1601], ["C", 0.3333, 0.1667, 0.1601], ["C", 0.5, 0.5, 0.1601], ["C", 0.6667, 0.8333, 0.1601], ["C", 0.5, 1.0, 0.1601], ["C", 0.6667, 0.3333, 0.1601], ["C", 0.8333, 0.6667, 0.1601], ["C", 0.8333, 0.1667, 0.1601], ["Si", 1.0, 0.5, 0.1972], ["Si", 0.1667, 0.8333, 0.1972], ["Si", 0.0, 0.0, 0.1972], ["Si", 0.1667, 0.3333, 0.1972], ["Si", 0.3333, 0.6667, 0.1972], ["Si", 0.3333, 0.1667, 0.1972], ["Si", 0.5, 0.5, 0.1972], ["Si", 0.6667, 0.8333, 0.1972], ["Si", 0.5, 1.0, 0.1972], ["Si", 0.6667, 0.3333, 0.1972], ["Si", 0.8333, 0.6667, 0.1972], ["Si", 0.8333, 0.1667, 0.1972], ["C", 0.1667, 0.6667, 0.2095], ["C", 0.3333, 0.0, 0.2095], ["C", 0.1667, 0.1667, 0.2095], ["C", 0.3333, 0.5, 0.2095], ["C", 0.5, 0.8333, 0.2095], ["C", 0.5, 0.3333, 0.2095], ["C", 0.6667, 0.6667, 0.2095], ["C", 0.8333, 0.0, 0.2095], ["C", 0.6667, 0.1667, 0.2095], ["C", 0.8333, 0.5, 0.2095], ["C", 0.0, 0.8333, 0.2095], ["C", 0.0, 0.3333, 0.2095], ["H", 0.1667, 0.6667, 0.2305], ["H", 0.3333, 0.0, 0.2305], ["H", 0.1667, 0.1667, 0.2305], ["H", 0.3333, 0.5, 0.2305], ["H", 0.5, 0.8333, 0.2305], ["H", 0.5, 0.3333, 0.2305], ["H", 0.6667, 0.6667, 0.2305], ["H", 0.8333, 0.0, 0.2305], ["H", 0.6667, 0.1667, 0.2305], ["H", 0.8333, 0.5, 0.2305], ["H", 0.0, 0.8333, 0.2305], ["H", 0.0, 0.3333, 0.2305], ["O", 0.9737, 0.983, 0.5692], ["Nb", 0.0818, 0.6834, 0.8554], ["Nb", 0.6726, 0.0429, 0.9424], ["O", 0.6529, 0.345, 0.9688], ["O", 0.2297, 0.8997, 0.7787], ["O", 0.6601, 0.8468, 0.5676], ["Nb", 0.1726, 0.319, 0.7427], ["O", 0.6304, 0.4505, 0.8123], ["O", 0.7943, 0.2393, 0.8737], ["O", 0.3107, 0.9468, 0.9223], ["O", 0.2307, 0.7536, 0.8254], ["O", 0.8619, 0.6826, 0.5691], ["O", 0.4809, 0.5097, 0.5669], ["O", 0.0275, 0.3727, 0.7467], ["Nb", 0.6221, 0.4467, 0.9402], ["O", 0.0154, 0.0134, 0.9673], ["O", 0.3513, 0.5975, 0.6129], ["O", 0.4959, 0.2463, 0.767], ["Nb", 0.1818, 0.6342, 0.6275], ["O", 0.229, 0.2753, 0.6151], ["Nb", 0.817, 0.9715, 0.5948], ["O", 0.6682, 0.5646, 0.763], ["Nb", 0.827, 0.6049, 0.7984], ["O", 0.8337, 0.1562, 0.568], ["O", 0.5011, 0.5054, 0.9672], ["O", 0.9704, 0.4579, 0.5691], ["O", 0.3884, 0.3723, 0.6579], ["O", 0.7025, 0.1979, 0.9233], ["Nb", 0.5021, 0.6737, 0.9432], ["O", 0.5273, 0.8648, 0.9248], ["O", 0.3527, 0.4726, 0.7583], ["O", 0.8177, 0.4974, 0.9233], ["O", 0.187, 0.3645, 0.5691], ["O", 0.5204, 0.2494, 0.6941], ["O", 0.0491, 0.4324, 0.6195], ["O", 0.152, 0.8295, 0.9683], ["O", 0.91, 0.1478, 0.6126], ["O", 0.6523, 0.834, 0.9671], ["O", 0.4888, 0.0005, 0.7314], ["O", 0.1313, 0.6532, 0.9244], ["Nb", 0.5394, 0.577, 0.7434], ["Nb", 0.8714, 0.3507, 0.8998], ["O", 0.3152, 0.1344, 0.968], ["Nb", 0.3149, 0.7684, 0.9109], ["O", 0.7157, 0.3154, 0.7342], ["Nb", 0.9749, 0.6506, 0.9442], ["Nb", 0.3392, 0.9041, 0.8035], ["O", 0.1933, 0.6464, 0.6605], ["O", 0.051, 0.8183, 0.8649], ["O", 0.5158, 0.4128, 0.6078], ["O", 0.2362, 0.106, 0.671], ["O", 0.9954, 0.5213, 0.9687], ["O", 0.358, 0.6113, 0.9174], ["Nb", 0.2656, 0.144, 0.6361], ["Nb", 0.899, 0.3121, 0.5969], ["O", 0.5014, 0.9001, 0.7851], ["Nb", 0.1923, 0.9976, 0.9415], ["O", 0.3756, 0.1899, 0.5703], ["Nb", 0.5393, 0.2681, 0.5958], ["Nb", 0.4954, 0.1847, 0.7285], ["O", 0.2021, 0.3119, 0.7056], ["Nb", 0.3645, 0.3036, 0.6905], ["O", 0.4327, 0.0994, 0.8186], ["Nb", 0.0074, 0.8103, 0.5949], ["O", 0.8394, 0.1647, 0.9683], ["O", 0.7275, 0.2858, 0.6103], ["O", 0.1035, 0.1618, 0.7597], ["O", 0.9051, 0.5279, 0.7704], ["O", 0.4288, 0.1371, 0.6241], ["O", 0.3489, 0.6865, 0.5668], ["O", 0.9835, 0.524, 0.8786], ["Nb", 0.5956, 0.9446, 0.7531], ["O", 0.5006, 0.9941, 0.569], ["O", 0.8521, 0.8386, 0.611], ["O", 0.7362, 0.2636, 0.7924], ["O", 0.4939, 0.3134, 0.9212], ["O", 0.5303, 0.0165, 0.9688], ["O", 0.3229, 0.1775, 0.7274], ["O", 0.1546, 0.8476, 0.5689], ["O", 0.0054, 0.3082, 0.9173], ["O", 0.6654, 0.3416, 0.5662], ["O", 0.6231, 0.6211, 0.9259], ["O", 0.2768, 0.7543, 0.8764], ["O", 0.9371, 0.5995, 0.8258], ["O", 0.1488, 0.1316, 0.9241], ["O", 0.5075, 0.4796, 0.7118], ["O", 0.132, 0.9801, 0.6178], ["O", 0.3551, 0.6636, 0.9683], ["O", 0.032, 0.6833, 0.6156], ["O", 0.3315, 0.8306, 0.6143], ["Nb", 0.8468, 0.3423, 0.7595], ["O", 0.8329, 0.6557, 0.9683], ["O", 0.0177, 0.8289, 0.9288], ["Nb", 0.3418, 0.4392, 0.595], ["Nb", 0.466, 0.837, 0.5916], ["O", 0.7679, 0.1052, 0.7556], ["O", 0.5958, 0.7787, 0.7398], ["O", 0.1434, 0.3125, 0.9676], ["Nb", 0.0175, 0.1743, 0.9412], ["Nb", 0.5663, 0.2655, 0.8002], ["O", 0.8333, 0.0263, 0.929], ["O", 0.6332, 0.915, 0.6124], ["O", 0.8604, 0.7786, 0.7976]]}, "definitions": "The barrier for holes is the channel's valence edge less the insulator's, and that for electrons is the insulator's conduction edge less the channel's. By our own rule, the glass's valence edge passes over one filled level for every 20 anions, which in oxides usually puts it 0.2 to 0.7 eV under the highest, and with nitrogen can put it further. Its conduction edge passes over up to as many empty levels that are spread over fewer than ten atoms.", "notes_on_the_results": {"known_limit": "Against 12 measured cases on GaN and SiC, ten of this method's conduction edges were within about 0.8 eV, as often high as low. MgO's was about 3 eV too low, and that of an oxide of Al and Ti 1.5 eV too high. So a change in the barrier for electrons between insulators was no better than predicting none. "}, "run_times": ["r²SCAN and HSE06 on the channel's crystal (8 atoms): 8 s on 16 vCPUs (Intel Xeon).", "melt, quench and vibrations of the glass with PET-MAD, 6 runs (98 atoms): 1,696 to 1,790 s each on 4 vCPUs (Intel Xeon).", "r²SCAN relaxation of the glass in the DFT code, 6 runs (98 atoms): 217 to 749 s each on 16 vCPUs (AMD EPYC, Intel Xeon).", "levels of the glass in the DFT code, once with HSE06 and twice with dielectric-dependent PBE0, 6 runs (98 atoms): 242 to 459 s each on 16 vCPUs (AMD EPYC).", "melt and quench of the insulator on the channel with PET-MAD, 10 runs (271 atoms): 663 to 1,273 s each on 16 vCPUs (AMD EPYC, Intel Xeon).", "r²SCAN relaxation of the stack in the DFT code, 10 runs (367 atoms): 228 to 812 s each on 16 vCPUs (AMD EPYC)."]}